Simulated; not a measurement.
{"formula": "TaSi2", "space_group": "P6_422", "property": "relaxed structure and ground state", "method": {"name": "r²SCAN+D4", "program": "dft", "in_general": "The crystal is relaxed with density functional theory in a plane-wave PAW code, using r²SCAN+D4, with spin. That is r²SCAN, a meta-GGA functional, with the D4 correction for dispersion forces. DFT starts from a learned potential's guess (PET-MAD or PET-OMat) where that lies near the starting structure, and from the starting structure too where the guess goes far. A few collinear magnetic orders are tried wherever a moment survives, and the relaxation keeps the starting symmetry unless such an order lowers it. All this is at 0 K, for perfectly ordered crystals, without zero-point energy, spin–orbit coupling or a Hubbard U. D4 adds an attraction between pairs of atoms, whose strength goes by their elements, their numbers of neighbours and their estimated charges, and a term for triples. For many elements the pairs' strength can change abruptly with the number of neighbours, which put steps of up to 40 meV per atom in the energies of their measured crystals as we scaled the cells. Such steps turned up with Be, Na, Mg, K, Ca, Cr, Mn, Fe, Co, Ni, Rb, Sr, Tc, Ru, Pd, In, Sn, Cs, Ba, Eu, Re, Os, Tl and Pb, though seldom with some of them. Smaller ones, of up to about 7 meV per atom, also turned up with some of the other elements, most often Mo and W."}, "values": {"volume_Å3_per_atom": 14.3, "density_g_per_cm3": 9.18, "formation_energy_eV_per_atom": -0.493, "band_gap_eV": 0.0, "magnetic_order": "none"}, "structure": {"cell": {"a": 4.767, "c": 6.543}, "sites": [["Ta", "3c", 0.5, 0, 0], ["Si", "6i", 0.1583, 0.3166, 0]], "relaxed_in": "r²SCAN+D4", "starting_structure": "a measured one from the Crystallography Open Database", "before_relaxation": {"space_group": "P6_422", "cell": {"a": 4.784, "c": 6.57}, "sites": [["Ta", "3c", 0.5, 0, 0], ["Si", "6i", 0.159, 0.318, 0]]}}, "measured": ["Measured at an unlisted temperature: a = 4.784 Å and c = 6.570 Å (Materials Research Society Symposia Proceedings 646 N4.3.1, 2001; COD 1532207). The relaxed volume is 1.1% smaller. In the measured cell, the relaxed fractional coordinates put every atom within 0.01 Å of its measured place."], "notes_on_the_results": {"notes": ["Relaxed TaSi₂: space group P6_422, 9 atoms in the primitive cell, 14.30 Å³ per atom, 9.18 g/cm³", "Neighbours: Ta has 10 Si (4 at 2.60, 4 at 2.72 and 2 at 2.82 Å) and 4 Ta at 3.23 Å. Si has 5 Si (2 at 2.54, 1 at 2.61 and 2 at 2.82 Å) and 5 Ta (2 at 2.60, 2 at 2.72 and 1 at 2.82 Å).", "Formation energy: −0.493 eV per atom, from bcc Ta (space group Im-3m) and Si (space group Fd-3m).", "Magnetism: no moments. No lower state came from starting with parallel spins.", "Band gap (r²SCAN+D4): none, so it is a metal. The density of states at the Fermi level, averaged over about 0.1 eV, is 0.31 per eV per atom."]}, "run_times": {"this_calculation": ["r²SCAN+D4 single point, 5 runs (9 atoms): from 6 s (100 k-points, spin-polarised) to 10 s (968 k-points) on 4 vCPUs (AMD EPYC), summing to 40 s.", "r²SCAN+D4 relaxation (9 atoms, 384 k-points, 5 steps): 9 s on 4 vCPUs (AMD EPYC).", "r²SCAN+D4 single point with band energies (9 atoms, 384 k-points, bands at 152 k-points): 13 s on 4 vCPUs (AMD EPYC).", "Together these used 4.1 vCPU-minutes."]}}